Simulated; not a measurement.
{"formula": "Ta3Ga2", "space_group": "P4/mbm", "property": "Seebeck coefficient against doping and temperature", "of": {"carriers": "electrons"}, "method": {"name": "Boltzmann equation at a constant relaxation time, on r²SCAN's bands with spin–orbit coupling", "program": "The DFT code and BoltzTraP2 26.3.1", "known_error": "In our tests on six undoped semimetals at 300 K, it had the wrong sign in four, and missed the measured coefficients by 9 to 177 μV/K. In later tests with the DFT code on ScAs and WSi₂, whose bands overlap by over 1 eV, it had the right signs, and missed their small coefficients by up to 7 μV/K. Our only test on a doped crystal whose bands overlap by over 0.1 eV in r²SCAN was Cu₃SbSe₄, which is really a semiconductor, and there it missed measured coefficients by up to 340 μV/K."}, "notes": ["Each mass is that of one parabolic band with as many electrons and the same conductivity or Seebeck coefficient. Those are of the electrons alone, and count the undoped crystal's own among them. The Seebeck mass is null where no such band was found.", "The values without an axis are for grains of all orientations side by side.", "While one sign of carrier conducts, the coefficient depends on how the relaxation time changes with energy, and not on its length. The second set of values has scattering in proportion to the density of states, which in doped crystals missed measurements by more, nearly always falling short, and sometimes had the wrong sign. Among undoped semimetals it had the measured sign in CoSi, NbP, NbAs, TaAs and ScAs, but on r²SCAN's bands not in Fe₂VAl.", "Doping only moves the Fermi level in the static crystal's bands, which is crude at 10²¹ per cm³. Phonon drag and polarons are left out, and whether the crystal can be so doped or so heated isn't calculated."], "caution": "Some of these results are doubtful; see the notes after them.", "values": {"net_doping_per_cm3": [1e+18, 1e+19, 1e+20, 1e+21], "seebeck_coefficient_microvolt_per_K": {"300 K": [8, 8, 8, 10], "600 K": [17, 17, 17, 19], "900 K": [24, 24, 24, 25]}, "seebeck_coefficient_with_scattering_by_density_of_states_microvolt_per_K": {"300 K": [5, 5, 5, 6], "600 K": [7, 7, 7, 8], "900 K": [7, 7, 7, 9]}, "seebeck_coefficient_by_axis_microvolt_per_K": {"a": {"300 K": [6, 6, 6, 7], "600 K": [13, 13, 13, 12], "900 K": [18, 18, 18, 17]}, "c": {"300 K": [10, 10, 10, 13], "600 K": [20, 20, 20, 24], "900 K": [29, 29, 29, 33]}}, "conductivity_over_relaxation_time_1e18_per_ohm_m_s": {"300 K": [280, 280, 270, 260], "600 K": [270, 270, 270, 260], "900 K": [270, 270, 270, 250]}, "conductivity_over_relaxation_time_by_axis_1e18_per_ohm_m_s": {"a": {"300 K": [180, 180, 180, 170], "600 K": [180, 180, 180, 170], "900 K": [180, 180, 180, 170]}, "c": {"300 K": [470, 470, 460, 430], "600 K": [460, 460, 460, 420], "900 K": [450, 450, 450, 420]}}, "undoped_seebeck_coefficient_microvolt_per_K": {"300 K": 8, "600 K": 17, "900 K": 24}, "undoped_seebeck_coefficient_with_scattering_by_density_of_states_microvolt_per_K": {"300 K": 5, "600 K": 7, "900 K": 7}, "undoped_seebeck_coefficient_by_axis_microvolt_per_K": {"a": {"300 K": 6, "600 K": 13, "900 K": 18}, "c": {"300 K": 10, "600 K": 20, "900 K": 29}}, "undoped_conductivity_over_relaxation_time_1e18_per_ohm_m_s": {"300 K": 280, "600 K": 270, "900 K": 270}, "undoped_conductivity_over_relaxation_time_by_axis_1e18_per_ohm_m_s": {"a": {"300 K": 180, "600 K": 180, "900 K": 180}, "c": {"300 K": 470, "600 K": 460, "900 K": 450}}, "undoped_carriers_of_each_sign_per_cm3": {"300 K": 6.4e+21, "600 K": 6.4e+21, "900 K": 6.4e+21}, "fermi_level_above_the_conduction_band_bottom_eV": {"300 K": [1.38, 1.38, 1.39, 1.44], "600 K": [1.39, 1.39, 1.39, 1.44], "900 K": [1.39, 1.39, 1.39, 1.44]}, "conductivity_mass_in_electron_masses": {"300 K": [1.7, 1.7, 1.7, 1.8], "600 K": [1.7, 1.7, 1.7, 1.8], "900 K": [1.7, 1.7, 1.7, 1.8]}, "seebeck_mass_in_electron_masses": {"300 K": [null, null, null, null], "600 K": [null, null, null, null], "900 K": [null, null, null, null]}, "overlap_of_these_bands_eV": 2.24}, "structure": {"cell": {"a": 6.854, "c": 3.495}, "sites": [["Ta", "2a", 0, 0, 0], ["Ta", "4h", 0.1753, 0.6753, 0.5], ["Ga", "4g", 0.3744, 0.8744, 0]], "relaxed_in": "r²SCAN", "starting_structure": "a calculated one from the Materials Project"}, "ground_state": {"method": "r²SCAN", "program": "dft", "energy_above_hull_meV_per_atom": 0, "magnetic_order": "none"}, "notes_on_the_results": {"notes": ["The undoped crystal's own electrons and holes change the coefficient by 10 μV/K or more up to 10²¹ per cm³ at 300 K, up to 10²¹ at 600 K and up to 10²¹ at 900 K, and the second set's often at heavier doping and lower temperature too. Those values, of which some even have their sign reversed, hang on the overlap, and on giving electrons and holes the same relaxation time. HSE06 gives these bands no gap.", "The bands have an overlap of 2.24 eV, against an overlap of 2.40 eV without spin–orbit coupling. A narrow gap or an overlap can change much with the method, and these results with it.", "Within 0.3 eV of their bottom, the conduction bands have minima at A (one valley). Valleys with a barrier of under 15 meV between them count as one.", "BoltzTraP2 interpolated the bands from 685 k-points that symmetry leaves distinct, and misses further points in and around the overlap by about 4 meV.", "If the real crystal has a gap, even HSE06 may leave it too narrow or closed, since the structure was relaxed without one, which can move the bonds that set it.", "The undoped values hang on the overlap, and the coefficient above all on the assumption that electrons and holes have the same relaxation time.", "No doping that was calculated gives the coefficient the carriers' own sign, so they have no power factor."]}, "run_times": {"this_property": ["r²SCAN+SOC single point with band energies, 4 runs (10 atoms, 300 k-points): from 21 s (bands at 36 k-points) to 58 s (bands at 246 k-points) on 16 vCPUs (AMD EPYC), summing to 2.8 min.", "BoltzTraP2, band interpolation and Boltzmann transport (10 atoms, 20 bands, 685 irreducible k-points): 21 s on 4 vCPUs (AMD EPYC).", "BoltzTraP2, band interpolation and search for valleys (10 atoms, 20 bands, 685 irreducible k-points): 13 s on 4 vCPUs (AMD EPYC).", "Together these used 47 vCPU-minutes."]}}